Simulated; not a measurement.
{"formula": "K3Ru2Br9", "space_group": "P6_3/m", "property": "relaxed structure and formation energy", "method": {"name": "r²SCAN+rVV10", "program": "dft"}, "notes": ["A learned potential took the relaxation's first steps, and DFT finished it. No distortion of lower symmetry was looked for, except any that an order of spins or orbitals brings, so the crystal may be unstable against one.", "The hull is built from a list of measured and predicted phases of these elements, in the same method. Most of those were relaxed by a learned potential and then loosely by DFT, which in a few left the potential's cell as it was.", "In our tests the cohesive energies of 22 transition metals missed by 0.4 eV per atom on average, and a compound carries its elements' errors in proportion.", "A label such as K1 counts that element's sites, in the structure's order.", "The formation energy is relative to bcc K, hcp Ru and solid Br₂.", "Our list of phases has no other structure of this formula, so none was compared."], "caution": "Some of these results are doubtful; see the notes after them.", "values": {"formation_energy_eV_per_atom": -1.089, "energy_above_hull_meV_per_atom": 0, "cohesive_energy_eV_per_atom": 3.2, "band_gap_eV": 0.43, "gap_is_direct": false, "least_direct_gap_eV": 0.58, "density_g_per_cm3": 4.29, "volume_Å3_per_atom": 28.7, "magnetic_order": "none", "dimensions_of_bonding": 3, "is_polar": false, "nearest_neighbours_Å": {"Ru–Br": 2.5, "K–Br": 3.32}, "neighbours": {"K1": "12 Br (3 at 3.32, 6 at 3.55 and 3 at 3.95 Å) [KBr₁₂ anticuboctahedron]", "K2": "12 Br (6 at 3.37 to 3.38 and 6 at 3.92 to 3.98 Å) [KBr₁₂ cuboctahedron]", "Ru": "6 Br (3 at 2.50 and 3 at 2.52 Å) and 1 Ru at 2.68 Å [RuBr₆ octahedron, angles 88 to 94°]", "Br1": "2 Ru at 2.52 Å (64° apart) and 4 K (1 at 3.32, 2 at 3.92 and 1 at 3.95 Å)", "Br2": "1 Ru at 2.50 Å and 4 K (3 at 3.37 to 3.55 and 1 at 3.98 Å)"}, "lowest_mixture_of_other_formulas": [{"formula": "K2RuBr6", "space_group": "I4/mmm", "share_of_atoms": 0.964, "formation_energy_eV_per_atom": -1.124, "structure_is_by_analogy": true}, {"formula": "Ru", "share_of_atoms": 0.036}], "energy_above_that_mixture_meV_per_atom": -5}, "structure": {"cell": {"a": 7.269, "c": 17.561}, "sites": [["K", "2a", 0, 0, 0.25], ["K", "4f", "1/3", "2/3", 0.0621], ["Ru", "4f", "1/3", "2/3", 0.6737], ["Br", "6h", 0.4559, -0.0017, 0.25], ["Br", "12i", 0.1309, 0.3461, 0.5914]], "relaxed_in": "r²SCAN+rVV10", "before_relaxation": {"source": "a guess, made by putting other elements into another crystal's structure, and relaxing or resizing it with learned potentials", "space_group": "P6_3/m", "cell": {"a": 7.364, "c": 18.086}, "sites": [["K", "2a", 0, 0, 0.25], ["K", "4f", "1/3", "2/3", 0.0613], ["Ru", "4f", "1/3", "2/3", 0.6724], ["Br", "6h", 0.4741, 0.005, 0.25], ["Br", "12i", 0.1418, 0.3479, 0.5928]]}}, "notes_on_the_results": {"notes": ["With a gap as narrow as this crystal's, r²SCAN+rVV10 can put the wrong valley lowest, as it does in Ge.", "Through its 6 Br, Ru shares a face with 1 Ru. That count leaves out K.", "No lower state came from starting with parallel or opposed spins. The first, coarse run had moments, which died in the relaxation.", "The band gap is indirect, from M to Γ. The least direct gap lies at Γ.", "In r²SCAN+rVV10, a gap as narrow as this crystal's is often half the real one, or less."], "on_the_method": {"known_error": "On compounds with a large volume per atom in our tests, it missed measured formation enthalpies by 0.06 eV per atom and volumes by 1.7% on average. Its competing phases and elements may have used any of our builds. Put on one zero, their energies agreed within 0.13 meV per atom in nine of ten, but about one magnetic run in fifty ended in another state."}}, "run_times": {"relaxation_and_ground_state": ["The learned potential PET-MAD, first guess at the structure, which DFT may not use (28 atoms): 19 s on 4 vCPUs (Intel Xeon).", "r²SCAN+rVV10 single point, 5 runs (28 atoms): from 15 s (32 k-points, light settings) to 33 s (32 k-points, spin-polarised, light settings) on 16 vCPUs (Intel Xeon), summing to 1.9 min.", "r²SCAN+rVV10 relaxation, 2 runs (28 atoms, 50 k-points, spin-polarised): 55 s (5 steps) and 76 s (6 steps) on 16 vCPUs (Intel Xeon).", "r²SCAN+rVV10 single point with band energies, 2 runs (28 atoms, 50 k-points): 12 s (bands at 10 k-points) and 34 s (bands at 49 k-points) on 16 vCPUs (Intel Xeon).", "Together these used 79 vCPU-minutes."]}}